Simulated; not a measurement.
{"formula": "La3YPt8", "space_group": "R3m", "property": "plasma frequency and Fermi velocity", "method": {"name": "r²SCAN", "program": "The DFT code and BoltzTraP2 26.3.1", "known_error": "In our tests on 28 metals, its plasma frequencies missed the measured ones by 13% in the median and were mostly too high, most of all in the magnets Fe and FeSn, at 1.7 and 2.6 times the measured."}, "notes": ["BoltzTraP2 interpolated the bands from 266 irreducible k-points. The sums over the Fermi surface are at 300 K, without spin–orbit coupling. The plasma frequency is Drude's, unscreened. All electrons are taken to have one mean free path λ, which isn't calculated. Correlations that make electrons heavier are left out."], "structure": {"cell": {"a": 5.5, "c": 26.961}, "sites": [["La", "3a", 0, 0, 0], ["La", "3a", 0, 0, 0.1257], ["La", "3a", 0, 0, 0.5006], ["Y", "3a", 0, 0, 0.6249], ["Pt", "3a", 0, 0, 0.3125], ["Pt", "3a", 0, 0, 0.8128], ["Pt", "9b", 0.1663, 0.8337, 0.8974], ["Pt", "9b", 0.1677, 0.8323, 0.3949]], "relaxed_in": "r²SCAN", "starting_structure": "a calculated one from the Alexandria database"}, "values": {"plasma_frequency_eV": 2.82, "rms_fermi_velocity_1e5_m_per_s": 4.7, "resistivity_times_mean_free_path_1e-16_ohm_m2": 29.9, "lowest_plasma_frequency_eV": 2.67, "highest_plasma_frequency_eV": 2.89, "resistivity_times_mean_free_path_along_best_axis_1e-16_ohm_m2": 28.6, "resistivity_times_mean_free_path_along_worst_axis_1e-16_ohm_m2": 32.8}, "ground_state": {"method": "r²SCAN", "program": "dft", "energy_above_hull_meV_per_atom": 24, "magnetic_order": "none"}, "notes_on_the_results": {"notes": ["The plasma frequency is 2.89 eV in the ab plane and 2.67 along c, with a root mean square of 2.82. On their own k-mesh, these sums have 0.27 states per eV and atom at the Fermi level.", "The resistivity times λ is 28.6 × 10⁻¹⁶ Ω m² in the ab plane and 32.8 along c, with a harmonic mean of 29.9."]}, "run_times": {"this_property": ["r²SCAN single point with band energies (12 atoms, 196 k-points, bands at 42 k-points): 37 s on 4 vCPUs (AMD EPYC).", "r²SCAN single point with band energies, 4 runs (12 atoms, 196 k-points): from 19 s (bands at 98 k-points) to 62 s (bands at 320 k-points) on 16 vCPUs (AMD EPYC), summing to 2.6 min.", "BoltzTraP2, band interpolation and Boltzmann transport, 3 runs (12 atoms, 11 bands): from 4 s (42 irreducible k-points) to 6 s (266 irreducible k-points) on 4 vCPUs (AMD EPYC), summing to 14 s.", "Together these used 45 vCPU-minutes."]}}